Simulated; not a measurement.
{"formula": "Sc5MoN6", "space_group": "C2/m", "property": "effective masses", "method": {"name": "HSE06 without spin–orbit coupling or phonons, as the bare bands' conductivity masses, averaged over each edge's carriers at 300 K", "program": "dft"}, "notes": ["Holes at 300 K, from the DFT code's levels in HSE06, without spin–orbit coupling, which isn't set up here for magnets. The sums are on a k-mesh of 2,592 points, which is filled where there are carriers. HSE06's levels were found at 1,291 distinct points, and give a gap of 0.23 eV.", "The remaining notes are on the crystal's structure and ground state.", "r²SCAN can give a metal moments that are too large, or that the real one lacks, and can choose the wrong order."], "caution": "Some of these results are doubtful; see the notes after them.", "values": {"electron_mass_mₑ": 0.34, "electron_mass_in_the_lightest_direction_mₑ": 0.2, "electron_mass_in_the_heaviest_direction_mₑ": 0.54, "electron_density_of_states_mass_mₑ": 0.45, "effective_density_of_conduction_states_at_300_K_per_cm3": 7.5e+18, "hole_mass_mₑ": 1.5, "hole_mass_in_the_lightest_direction_mₑ": 1.1, "hole_mass_in_the_heaviest_direction_mₑ": 2.1, "hole_density_of_states_mass_mₑ": 2.3, "effective_density_of_valence_states_at_300_K_per_cm3": 8.6e+19}, "structure": {"cell": {"a": 5.456, "b": 9.459, "c": 5.466, "beta": 109.53}, "sites": [["Sc", "2a", 0, 0, 0], ["Sc", "4g", 0, 0.3332, 0], ["Sc", "4h", 0, 0.1668, 0.5], ["Mo", "2d", 0, 0.5, 0.5], ["N", "4i", 0.2523, 0, 0.7502], ["N", "8j", 0.2478, 0.3344, 0.7474]], "relaxed_in": "r²SCAN", "starting_structure": "a calculated one from the Alexandria database"}, "ground_state": {"method": "r²SCAN", "program": "dft", "energy_above_hull_meV_per_atom": 4, "magnetic_order": "antiferromagnetic"}, "notes_on_the_results": {"notes": ["Electrons at 300 K, from the DFT code's levels in HSE06, without spin–orbit coupling, which isn't set up here for magnets. The sums are on a k-mesh of 52,416 points, which is filled where there are carriers. HSE06's levels were found at 1,493 distinct points, and give a gap of 0.23 eV.", "Over all their valleys, the conductivity mass is 0.20 mₑ at 30° from a, 0.49 at 30° from the normal to the ab plane and 0.54 along b, with a harmonic mean of 0.34. The density-of-states mass is 0.45 mₑ, and so the complexity factor is 1.5, which is that mass over the conductivity mass's harmonic mean in all three directions, both unrounded, to the power 3/2. Among the calculated states within 0.1 eV of the edge, the next band of its spin lies at least 0.58 eV higher at the same wavevector.", "The magnetic cell is twice as large as the crystal's primitive cell. That folds the bands, so the next band can be the same one, brought from another wavevector.", "In these bands the largest site moment is 1.36 μB, against r²SCAN's 1.17 μB. The masses are averaged over any magnetic domains, with the moments held in their order, which a real crystal may have lost at 300 K.", "Over all their valleys, the conductivity mass is 1.06 mₑ at 6° from c, 1.62 along b and 2.09 at 6° from the normal to the bc plane, with a harmonic mean of 1.47. The density-of-states mass is 2.27 mₑ, and so the complexity factor is 1.9, which is that mass over the conductivity mass's harmonic mean in all three directions, both unrounded, to the power 3/2. Among the calculated states within 0.1 eV of the edge and the valleys within 0.2 eV, the next band of its spin lies at least 0.03 eV lower at the same wavevector.", "HSE06 can misplace one valley against another by 0.1 eV. The assured values, the least that are left with any one moved that far, though none beyond 0.2 eV is moved towards the edge, are 1.67 mₑ for the density-of-states mass and 1.2 for the complexity factor. With such a move either way, of the farther valleys too, or with none, the conductivity mass is estimated at 0.61 to 1.18 mₑ in whichever direction is then lightest, and 2.09 to 4.18 in the heaviest.", "HSE06 can hold up moments and open a false gap in a compound of a 4d or 5d metal that is really a metal, as many ruthenates and molybdates are."], "on_the_method": {"known_error": "We have no test on magnets or on so narrow a gap, and in our tests on 15 crystals without moments and with gaps over 1 eV, HSE06's electron masses were typically 10% from the measured ones, while holes' are less sure."}}, "run_times": {"this_property": ["HSE06 single point with band energies, 359 runs (24 atoms, 75 k-points, spin-polarised): from 68 s to 3.1 min (both of those: bands at 8 k-points) on 32 vCPUs, summing to 9.5 h.", "PBEsol+U single point (24 atoms, 12 k-points, spin-polarised): 8 s on 4 vCPUs (AMD EPYC).", "HSE06 single point (24 atoms, 75 k-points, spin-polarised): 4.8 min on 32 vCPUs (AMD EPYC).", "Together these used 305 vCPU-hours."]}}